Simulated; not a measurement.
{"formula": "C32H26N2O4", "space_group": "P-1", "property": "electric field gradients and quadrupole couplings", "method": {"name": "r²SCAN+rVV10", "program": "dft", "known_error": "In our tests on 74 crystals, 83 quadrupole couplings of various elements lay typically 10% from the measured ones, and within 25% four times in five, though small ones can be far off."}, "notes": ["The gradients are for atoms at rest. Vzz is the tensor's principal value of largest size. A coupling is the size of eQVzz/h, for the isotope's tabulated quadrupole moment Q (Stone, IAEA, INDC(NDS)-0833, 2021). A site's number counts its element's sites in the structure's order.", "Our tests had no ²H, and no ¹⁴N in a molecule. Where water or a CH₃, NH₃ or NH₄ group turns, a measured coupling is an average, and can be far smaller."], "caution": "Some of these results are doubtful; see the notes after them.", "structure": {"cell": {"a": 4.524, "b": 8.837, "c": 14.185, "alpha": 76.12, "beta": 87, "gamma": 82.92}, "sites": [["C", "2i", 0.0277, 0.0321, 0.0937], ["C", "2i", 0.0618, 0.0605, 0.1848], ["C", "2i", 0.0713, 0.539, 0.3346], ["C", "2i", 0.0775, 0.5878, 0.593], ["C", "2i", 0.1439, 0.722, 0.6358], ["C", "2i", 0.149, 0.4005, 0.8279], ["C", "2i", 0.1942, 0.8738, 0.9734], ["C", "2i", 0.216, 0.9082, 0.0657], ["C", "2i", 0.2726, 0.9701, 0.2489], ["C", "2i", 0.2909, 0.8474, 0.5622], ["C", "2i", 0.3208, 0.2442, 0.7082], ["C", "2i", 0.3744, 0.305, 0.8951], ["C", "2i", 0.3879, 0.752, 0.9503], ["C", "2i", 0.3976, 0.3352, 0.9854], ["C", "2i", 0.4329, 0.8168, 0.1315], ["C", "2i", 0.4578, 0.8491, 0.223], ["H", "2i", 0.0671, 0.2275, 0.3368], ["H", "2i", 0.0699, 0.365, 0.4686], ["H", "2i", 0.0765, 0.8449, 0.793], ["H", "2i", 0.1561, 0.6187, 0.3718], ["H", "2i", 0.1614, 0.8859, 0.4961], ["H", "2i", 0.2521, 0.4869, 0.2945], ["H", "2i", 0.2823, 0.5341, 0.5636], ["H", "2i", 0.2458, 0.4262, 0.007], ["H", "2i", 0.2944, 0.9921, 0.32], ["H", "2i", 0.2854, 0.6764, 0.6992], ["H", "2i", 0.3092, 0.9506, 0.5904], ["H", "2i", 0.3769, 0.7224, 0.881], ["H", "2i", 0.5134, 0.8024, 0.5407], ["O", "2i", 0.0224, 0.493, 0.1515], ["O", "2i", 0.2929, 0.2201, 0.6279], ["N", "2i", 0.1392, 0.365, 0.7374]], "relaxed_in": "r²SCAN+rVV10", "starting_structure": "a measured one from the Crystallography Open Database"}, "values": {"sites": {"C1": {"Vzz_1e21_V_per_m2": 2.92, "asymmetry": 0.27}, "C2": {"Vzz_1e21_V_per_m2": 3.04, "asymmetry": 0.09}, "C3": {"Vzz_1e21_V_per_m2": 3.68, "asymmetry": 0.28}, "C4": {"Vzz_1e21_V_per_m2": 0.78, "asymmetry": 0.83}, "C5": {"Vzz_1e21_V_per_m2": 0.25, "asymmetry": 0.72}, "C6": {"Vzz_1e21_V_per_m2": 3.16, "asymmetry": 0.79}, "C7": {"Vzz_1e21_V_per_m2": 2.9, "asymmetry": 0.28}, "C8": {"Vzz_1e21_V_per_m2": 2.41, "asymmetry": 0.05}, "C9": {"Vzz_1e21_V_per_m2": 3.67, "asymmetry": 0.05}, "C10": {"Vzz_1e21_V_per_m2": 0.63, "asymmetry": 0.23}, "C11": {"Vzz_1e21_V_per_m2": 3.13, "asymmetry": 0.8}, "C12": {"Vzz_1e21_V_per_m2": 2.02, "asymmetry": 0.67}, "C13": {"Vzz_1e21_V_per_m2": 2.99, "asymmetry": 0.08}, "C14": {"Vzz_1e21_V_per_m2": 3.94, "asymmetry": 0.14}, "C15": {"Vzz_1e21_V_per_m2": 2.89, "asymmetry": 0.11}, "C16": {"Vzz_1e21_V_per_m2": 2.09, "asymmetry": 0.56}, "H1": {"Vzz_1e21_V_per_m2": 2.74, "asymmetry": 0.03, "isotope": "2H", "quadrupole_coupling_size_MHz": 0.189, "highest_NQR_line_MHz": 0.143}, "H2": {"Vzz_1e21_V_per_m2": 2.65, "asymmetry": 0.02, "isotope": "2H", "quadrupole_coupling_size_MHz": 0.183, "highest_NQR_line_MHz": 0.138}, "H3": {"Vzz_1e21_V_per_m2": 2.9, "asymmetry": 0.08, "isotope": "2H", "quadrupole_coupling_size_MHz": 0.2, "highest_NQR_line_MHz": 0.154}, "H4": {"Vzz_1e21_V_per_m2": 2.71, "asymmetry": 0.07, "isotope": "2H", "quadrupole_coupling_size_MHz": 0.187, "highest_NQR_line_MHz": 0.144}, "H5": {"Vzz_1e21_V_per_m2": 2.79, "asymmetry": 0.03, "isotope": "2H", "quadrupole_coupling_size_MHz": 0.193, "highest_NQR_line_MHz": 0.146}, "H6": {"Vzz_1e21_V_per_m2": 2.73, "asymmetry": 0.06, "isotope": "2H", "quadrupole_coupling_size_MHz": 0.189, "highest_NQR_line_MHz": 0.144}, "H7": {"Vzz_1e21_V_per_m2": 2.71, "asymmetry": 0.02, "isotope": "2H", "quadrupole_coupling_size_MHz": 0.188, "highest_NQR_line_MHz": 0.141}, "H8": {"Vzz_1e21_V_per_m2": 2.77, "asymmetry": 0.03, "isotope": "2H", "quadrupole_coupling_size_MHz": 0.192, "highest_NQR_line_MHz": 0.145}, "H9": {"Vzz_1e21_V_per_m2": 2.84, "asymmetry": 0.04, "isotope": "2H", "quadrupole_coupling_size_MHz": 0.196, "highest_NQR_line_MHz": 0.149}, "H10": {"Vzz_1e21_V_per_m2": 2.73, "asymmetry": 0.02, "isotope": "2H", "quadrupole_coupling_size_MHz": 0.189, "highest_NQR_line_MHz": 0.143}, "H11": {"Vzz_1e21_V_per_m2": 2.74, "asymmetry": 0.02, "isotope": "2H", "quadrupole_coupling_size_MHz": 0.189, "highest_NQR_line_MHz": 0.143}, "H12": {"Vzz_1e21_V_per_m2": 2.9, "asymmetry": 0.08, "isotope": "2H", "quadrupole_coupling_size_MHz": 0.2, "highest_NQR_line_MHz": 0.154}, "H13": {"Vzz_1e21_V_per_m2": 2.81, "asymmetry": 0.03, "isotope": "2H", "quadrupole_coupling_size_MHz": 0.194, "highest_NQR_line_MHz": 0.147}, "O1": {"Vzz_1e21_V_per_m2": -15.6, "asymmetry": 0.1, "isotope": "17O", "quadrupole_coupling_size_MHz": 9.64, "highest_NQR_line_MHz": 2.89}, "O2": {"Vzz_1e21_V_per_m2": -15.9, "asymmetry": 0.05, "isotope": "17O", "quadrupole_coupling_size_MHz": 9.82, "highest_NQR_line_MHz": 2.94}, "N": {"Vzz_1e21_V_per_m2": -6.26, "asymmetry": 0.03, "Vzz_axis": "at 90° to its shortest bond (to C)", "isotope": "14N", "quadrupole_coupling_size_MHz": 3.09, "highest_NQR_line_MHz": 2.34}}}, "ground_state": {"method": "r²SCAN+rVV10", "program": "dft", "energy_above_hull_meV_per_atom": 130, "magnetic_order": "none"}, "notes_on_the_results": {"notes": ["By Löwdin's projections, N's p orbital along the axis of Vzz holds 1.52 electrons, and the two across it 1.20 each on average. These counts move charge from anions to cations, so they compare only between sites with like neighbours, and to about 0.03 electron. In our tests such counts followed large changes of a gradient, but not always those of about 10%.", "Where the asymmetry is near 1, Vzz's sign and axis say little.", "The remaining notes are on the crystal's structure and ground state.", "In our tests on crystals of molecules, so narrow a gap in r²SCAN+rVV10 was typically 25 to 40% narrower than HSE06's, which may itself be too narrow."]}, "run_times": {"this_property": ["r²SCAN+rVV10 single point with electric field gradients (64 atoms, 80 k-points): 35 s on 16 vCPUs (Intel Xeon).", "r²SCAN+rVV10 single point (64 atoms, 80 k-points): 39 s on 16 vCPUs (Intel Xeon).", "Together these used 20 vCPU-minutes."]}}